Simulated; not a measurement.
{"formula": "Bi12TiO20", "space_group": "I23", "property": "a calculation that gave no result", "of": {"calculation": "a search for hops in a learned potential", "settings": {"ion": "Bi", "by": "interstitial"}}, "method": {"name": "a search for hops in a learned potential, for the crystal as relaxed in r²SCAN", "program": "UPET 0.3.1, and the DFT code"}, "notes": ["The remaining notes are on the crystal's structure and ground state.", "With spin–orbit coupling a gap in r²SCAN is usually too narrow, so it needn't be nearer the real one than the gap without."], "caution": "The crystal's structure or ground state is in some doubt; see the notes after the results.", "structure": {"cell": {"a": 10.216}, "sites": [["Bi", "24f", 0.0159, 0.1769, 0.3189], ["Ti", "2a", 0, 0, 0], ["O", "8c", 0.1932, 0.1932, 0.1932], ["O", "8c", 0.3967, 0.3967, 0.3967], ["O", "24f", 0.0125, 0.3667, 0.7479]], "relaxed_in": "r²SCAN", "starting_structure": "a calculated one from the Materials Project"}, "ground_state": {"method": "r²SCAN", "program": "dft", "energy_above_hull_meV_per_atom": 0, "magnetic_order": "none"}, "notes_on_the_results": {"notes": ["No barrier is given for interstitial Bi, since the search in the learned potential failed to reach the saddle of a hop that may decide the barrier, and a second search, in PET-OMat, gave no sound path either. So DFT had no sound path to calculate. The search ran in the learned potential PET-MAD, in a supercell of 66 atoms that repeats every 10.2 Å, with the crystal's lattice held. The interstitial and its saddles were then relaxed again in a cell of 264 atoms (17.7 Å), whose energies are given. The potential has no notion of charge. The interstitial can rest in several forms. Form A is a pair of Bi atoms 2.84 Å apart that share one Bi site. Form B, which is 1.16 eV lower, is at (0.00, 0.50, 0.11), with 4 O at 2.16 to 2.36 Å and 6 Bi at 3.07 to 3.29 Å. Form C, which is 1.16 eV lower, is a pair of Bi atoms 2.93 Å apart that share one Bi site. Form D, which is 0.80 eV higher, is at (0.15, 0.09, 0.48), with 3 O at 2.19 to 2.31 Å and 3 Bi at 2.81 to 3.09 Å (1 atom of O has moved 1.2 Å). Form E, which is 0.58 eV lower, is at (0.30, 0.27, 0.22), with 3 O at 2.26 to 2.50 Å, 1 more O at 2.79 Å and 6 Bi at 2.99 to 3.47 Å (1 atom of O has moved 1.2 Å). Energies are counted from the interstitial's lowest form. The interstitial's lowest hops are one from form B to form A, in which 2 atoms move together, by 1.16 and 1.15 Å, with its saddle at 0.29 eV in the smaller cell; one from form C to form D, in which 2 atoms move together, by 1.33 and 1.23 Å, at 0.30 eV in the smaller cell; one from form B to form A, in which 2 atoms move together, by 1.78 and 1.15 Å, at 0.59 eV in the smaller cell; one from form A to form D, in which 2 atoms move together, by 2.08 and 1.15 Å, at 0.59 eV in the smaller cell; one from form B to form B, of 2.18 Å along ⟨100⟩, at 0.84 eV in the smaller cell. A saddle that is given only for the smaller cell couldn't be followed into the larger. Of 23 candidate hops, 6 were followed to a saddle. Halfway along, and roughly relaxed by the potential in the smaller cell, 3 hops whose saddles weren't reached lie at 0.56 eV, 0.99 eV and 1.01 eV. The search broke down there, so that is no result. One of their bands had its highest image at 2.09 eV when given up, which is no result either. The search was then repeated with PET-OMat as the potential. As the potential relaxes them, without DFT, the hops that it followed to a saddle cross the crystal in all three directions at 0.86 eV, which is at best an upper limit. That figure doesn't count as a value. Halfway along, and roughly relaxed by the potential in the smaller cell, one hop whose saddle wasn't reached lies at 0.80 eV. The search broke down there, so that is no result. Every barrier, place, length and energy here, but the perfect crystal's, comes from structures that the learned potential relaxed and DFT didn't. Fixed settings of the search for hops, unless a run says otherwise: BFGS relaxes the defect's forms to 0.015 eV/Å or for 150 steps, whichever comes first. Each hop is first relaxed halfway along, in up to 5 of the roomiest ways past the atoms in between. Only hops that may bear on a barrier, and a few more, get a band, by one of those ways. Another way gets one only if its middle lies below that band's top, so a lower way can be missed. A band starts with 5 to 9 images between its ends, and has springs of 1 eV/Å² and the improved tangent. FIRE moves it to 0.3 eV/Å or for 25 steps, and then, with its top image climbing and looser limits for the others, to 0.04 eV/Å or for 80 steps. A band that passes a resting place is split there. A top image that hasn't settled is then moved on its own, by BFGS. A hop is given up if its ends relax to other places, if over 0.12 eV/Å is left on its top image, or if an atom jumps over 2.2 Å between images. In a larger cell BFGS relaxes each form and saddle to 0.01 eV/Å or for 110 steps, with a saddle kept from moving along its unstable mode, or along its band if none is found. It counts as lost there if its fastest atom's distance to one of its 4 nearest neighbours changes by over 0.3 Å. Any band still running 120 minutes into the search is stopped, and so is any relaxation at 180 minutes. Fixed settings of the denser bands in PET-MAD: up to 12 hops that still have no saddle, and may decide the easiest path or the barrier that was asked for, get such bands from two starts, and keep the lower. Those have 7 to 35 images between their ends, whatever number the run has set, and springs of 5 eV/Å². FIRE moves them whole for up to 250 steps, and only then do their top images climb, by BFGS. They are given up 220 minutes into the search, and in this potential the search's other two limits on time are 180 minutes longer than usual. Within one search, any second potential only recalculates the energies, with no atom moved, and its figures aren't given here.", "The remaining notes are on the crystal's structure and ground state.", "The ground state's band edges weren't searched for again with spin–orbit coupling, so its gap with that may be too wide.", "Without spin–orbit coupling, a wide gap in r²SCAN of an oxide of Bi is typically within about 10% of the measured edge of absorption."]}, "run_times": {"this_calculation": ["The learned potential PET-MAD, relaxations and nudged elastic bands for an interstitial's hops, then single points of the smaller cell in PET-OMat (67 atoms, at least 6 paths, minima and saddles relaxed again with 265 atoms): 23 min on 16 vCPUs (AMD EPYC).", "The learned potential PET-OMat, relaxations and nudged elastic bands for an interstitial's hops, then single points of the smaller cell in PET-MAD (67 atoms, at least 8 paths, minima and saddles relaxed again with 265 atoms): 41 min on 16 vCPUs (Intel Xeon).", "Together these used 17 vCPU-hours."]}}